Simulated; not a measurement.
{"formula": "Ni6CuGa3", "space_group": "P2_1/m", "property": "plasma frequency and Fermi velocity", "method": {"name": "r²SCAN", "program": "The DFT code and BoltzTraP2 26.3.1", "known_error": "In our tests on 28 metals, its plasma frequencies missed the measured ones by 13% in the median and were mostly too high, most of all in the magnets Fe and FeSn, at 1.7 and 2.6 times the measured."}, "notes": ["BoltzTraP2 interpolated the bands from 5056 irreducible k-points. The sums over the Fermi surface are at 300 K, without spin–orbit coupling. The plasma frequency is Drude's, unscreened. All electrons are taken to have one mean free path λ, which isn't calculated. Correlations that make electrons heavier are left out."], "structure": {"cell": {"a": 6.718, "b": 4.111, "c": 8.845, "beta": 111.49}, "sites": [["Ni", "2e", 0.014, 0.25, 0.1757], ["Ni", "2e", 0.0135, 0.25, 0.6794], ["Ni", "2e", 0.2129, 0.25, 0.4749], ["Ni", "2e", 0.4136, 0.25, 0.2761], ["Ni", "2e", 0.6113, 0.25, 0.0738], ["Ni", "2e", 0.808, 0.25, 0.8684], ["Cu", "2e", 0.6121, 0.25, 0.5712], ["Ga", "2e", 0.2003, 0.25, 0.9801], ["Ga", "2e", 0.4236, 0.25, 0.7751], ["Ga", "2e", 0.8257, 0.25, 0.3798]], "relaxed_in": "r²SCAN", "starting_structure": "a calculated one from the Alexandria database"}, "values": {"plasma_frequency_eV": 3.98, "rms_fermi_velocity_1e5_m_per_s": 3.67, "resistivity_times_mean_free_path_1e-16_ohm_m2": 12.0, "lowest_plasma_frequency_eV": 3.31, "highest_plasma_frequency_eV": 4.63, "resistivity_times_mean_free_path_along_best_axis_1e-16_ohm_m2": 8.67, "resistivity_times_mean_free_path_along_worst_axis_1e-16_ohm_m2": 18.1}, "ground_state": {"method": "r²SCAN", "program": "dft", "energy_above_hull_meV_per_atom": 53, "magnetic_order": "none"}, "notes_on_the_results": {"notes": ["The plasma frequency is 4.63 eV along b, 3.91 at 13° from [101] and 3.31 at 4° from [10−1], with a root mean square of 3.98. On their own k-mesh, these sums have 0.51 states per eV and atom at the Fermi level.", "The resistivity times λ is 8.67 × 10⁻¹⁶ Ω m² along b, 12.5 at 6° from [101] and 18.1 at 10° from [10−1], with a harmonic mean of 12.0."]}, "run_times": {"this_property": ["r²SCAN single point with band energies, 22 runs (20 atoms, 200 k-points): from 42 s to 2.7 min (both of those: bands at 467 k-points) on 16 vCPUs, summing to 33 min.", "BoltzTraP2, band interpolation and Boltzmann transport, 4 runs (20 atoms): from 7 s (13 bands, 98 irreducible k-points) to 24 s (15 bands, 1,869 irreducible k-points) on 4 vCPUs (AMD EPYC), summing to 47 s.", "BoltzTraP2, band interpolation and Boltzmann transport (20 atoms, 15 bands, 5,056 irreducible k-points): 94 s on 32 vCPUs (AMD EPYC).", "Together these used 9.6 vCPU-hours."]}}